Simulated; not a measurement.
{"formula": "NaCSO3Cl3·H2O", "space_group": "P2_1/c", "property": "relaxed structure and formation energy", "method": {"name": "r²SCAN+rVV10", "program": "dft", "known_error": "On molecular and organic crystals with hydrogen in our tests, none with a Hubbard U, it put 14 formation energies 0.1 eV per atom below their measured enthalpies, and made volumes 5% too small, on average. Its competing phases and elements may have used any of our builds. Put on one zero, their energies agreed within 0.13 meV per atom in nine of ten, but about one magnetic run in fifty ended in another state."}, "notes": ["The hull is built from a list of measured and predicted phases of these elements, in the same method. Most of those were relaxed by a learned potential and then loosely by DFT, which in a few left the potential's cell as it was.", "A label such as H1 counts that element's sites, in the structure's order.", "Our list of phases has no other structure of this formula, so none was compared.", "The gap in r²SCAN+rVV10 is typically 20 to 30% too narrow, by our tests."], "structure": {"cell": {"a": 12.31, "b": 5.778, "c": 10.454, "beta": 105.18}, "sites": [["Na", "4e", 0.0964, 0.0478, 0.2242], ["H", "4e", 0.1275, -0.012, 0.8138], ["H", "4e", 0.1165, 0.1429, 0.9315], ["C", "4e", 0.3221, 0.583, 0.0573], ["S", "4e", 0.1732, 0.5446, 0.0639], ["Cl", "4e", 0.342, 0.0776, 0.4198], ["Cl", "4e", 0.3461, 0.62, 0.5354], ["Cl", "4e", 0.4119, 0.0203, 0.7062], ["O", "4e", 0.0825, 0.1096, 0.8384], ["O", "4e", 0.107, 0.6187, 0.9345], ["O", "4e", 0.1638, 0.6912, 0.1735], ["O", "4e", 0.166, 0.2025, 0.5894]], "relaxed_in": "r²SCAN+rVV10", "before_relaxation": {"source": "a measured one from the Crystallography Open Database", "space_group": "P2_1/c", "cell": {"a": 12.613, "b": 5.828, "c": 10.727, "beta": 103.24}, "sites": [["Na", "4e", 0.0999, 0.051, 0.2211], ["H", "4e", 0.107, 0.003, 0.815], ["H", "4e", 0.116, 0.124, 0.909], ["C", "4e", 0.3212, 0.5779, 0.0572], ["S", "4e", 0.1754, 0.5474, 0.0568], ["Cl", "4e", 0.3464, 0.079, 0.4249], ["Cl", "4e", 0.3502, 0.6295, 0.539], ["Cl", "4e", 0.4024, 0.0287, 0.7008], ["O", "4e", 0.0781, 0.1051, 0.8336], ["O", "4e", 0.1188, 0.6198, 0.9303], ["O", "4e", 0.1607, 0.6947, 0.16], ["O", "4e", 0.1632, 0.1956, 0.5811]]}}, "values": {"formation_energy_eV_per_atom": -1.089, "energy_above_hull_meV_per_atom": 138, "cohesive_energy_eV_per_atom": 3.75, "band_gap_eV": 5.01, "gap_is_direct": false, "least_direct_gap_eV": 5.06, "density_g_per_cm3": 2.22, "volume_Å3_per_atom": 14.95, "magnetic_order": "none", "dimensions_of_bonding": 2, "is_polar": false, "nearest_neighbours_Å": {"H–O": 0.97, "S–O": 1.45, "C–Cl": 1.76, "Na–O": 2.31}, "neighbours": {"Na": "5 O at 2.31 to 2.37 Å and 1 Cl at 3.18 Å [NaO₅Cl octahedron, uneven bonds, angles 67 to 123°; 1 more O at 3.25 Å]", "H1 and H2": "1 O at 0.97 Å, facing 1 O at 1.83 to 1.94 Å (O–H···O 148 to 162°)", "C": "3 Cl (1 at 1.76, 1 at 1.77 and 1 at 1.78 Å) and 1 S at 1.87 Å", "S": "3 O (2 at 1.45 and 1 at 1.46 Å) and 1 C at 1.87 Å", "Cl1": "1 C at 1.78 Å and 1 Na at 3.18 Å", "Cl2 and Cl3": "1 C at 1.76 to 1.77 Å", "O1": "2 H at 0.97 Å (106° apart) and 2 Na at 2.31 and 2.34 Å (Na–O–Na 112°)", "O2, O3 and O4": "1 S at 1.45 to 1.46 Å and 1 Na at 2.33 to 2.37 Å"}, "shortest_distances_of_other_pairs_Å": {"Na–S": 3.47, "Na–Na": 3.87}, "lowest_mixture_of_other_formulas": [{"formula": "CO2", "space_group": "Pa-3", "share_of_atoms": 0.25, "formation_energy_eV_per_atom": -1.384, "structure_is_from": "the Materials Project"}, {"formula": "SOCl2", "space_group": "P2_1/c", "share_of_atoms": 0.194, "formation_energy_eV_per_atom": -0.704, "structure_is_from": "the Materials Project"}, {"formula": "(H3O)SO3Cl", "space_group": "Pnma", "share_of_atoms": 0.188, "formation_energy_eV_per_atom": -1.119, "structure_is_by_analogy": true}, {"formula": "(H3O)Cl", "space_group": "R3m", "share_of_atoms": 0.174, "formation_energy_eV_per_atom": -0.969, "structure_is_from": "the Materials Project"}, {"formula": "NaCl", "space_group": "Fm-3m", "share_of_atoms": 0.167, "formation_energy_eV_per_atom": -2.147, "structure_is_from": "the Materials Project"}, {"formula": "S2Cl2", "space_group": "Fdd2", "share_of_atoms": 0.028, "formation_energy_eV_per_atom": -0.269, "structure_is_from": "the Materials Project"}], "energy_above_that_mixture_meV_per_atom": 138}, "measured": ["Measured at 291 K: a = 12.613 Å, b = 5.828 Å, c = 10.727 Å and β = 103.24° (Damian et al., Acta Crystallographica C, 2006; COD 2015531). The relaxed volume is 6.5% smaller. In the measured cell, the relaxed fractional coordinates put every atom but H within 0.17 Å of its measured place, and every H within 0.28 Å. A measured place of H is often rough, above all where it was found with X-rays, which hardly see H and put it too near the atom that it is bonded to.", "Measured: volume 15.99 Å³/atom (291 K, diffraction)."], "notes_on_the_results": {"notes": ["DFT reaches this structure both by itself and after a learned potential has taken the relaxation's first steps. No distortion of lower symmetry was looked for, except any that an order of spins or orbitals brings, so the crystal may be unstable against one.", "Its volume ends 7% smaller than in the measured structure from which it began. The calculation leaves out thermal and zero-point expansion.", "Through its 1 Cl and 5 O, Na shares corners with 2 Na (Na–O–Na 112°), 1 C and 3 S. Through its 3 Cl, C shares a corner with 1 Na. Through its 3 O, S shares corners with 3 Na.", "The strongest bonds, judged by their lengths, form layers, and the shortest contact between those is Cl–Cl at 3.51 Å.", "The formation energy is relative to bcc Na, H₂ molecules, graphite, orthorhombic S₈, Cl₂ molecules and O₂ molecules.", "The relaxed crystal is itself among the listed phases, and the Materials Project or the COD lists a sample in its space group.", "No moments survive from a start with parallel spins.", "The band gap is indirect, from the zone-boundary point k = (0.5, 0, 0) to a point near k = (0.49, 0.32, 0.01). The least direct gap lies at a point near k = (0.46, 0.23, 0). Here k is in the reciprocal axes of the conventional cell."]}, "run_times": {"relaxation_and_ground_state": ["The learned potential PET-MAD, first guess at the structure, which DFT may not use (48 atoms): 24 s on 4 vCPUs (AMD EPYC).", "r²SCAN+rVV10 single point, 2 runs (48 atoms, spin-polarised): 14 s (18 k-points) and 23 s (16 k-points) on 16 vCPUs (AMD EPYC).", "r²SCAN+rVV10 relaxation, 3 runs (48 atoms): from 23 s (12 k-points, 9 steps) to 45 s (18 k-points, 11 steps) on 16 vCPUs (AMD EPYC), summing to 97 s.", "r²SCAN+rVV10 single point with band energies, 3 runs (48 atoms, 18 k-points): from 20 s (bands at 34 k-points) to 28 s (bands at 49 k-points) on 16 vCPUs (AMD EPYC), summing to 72 s.", "Together these used 57 vCPU-minutes."]}}